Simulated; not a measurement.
{"formula": "Cs2CuF6", "space_group": "I4/mmm", "property": "effective masses", "method": {"name": "r²SCAN without spin–orbit coupling or phonons, as the bare bands' conductivity masses, averaged over each edge's carriers at 300 K", "program": "The DFT code and BoltzTraP2 26.3.1", "known_error": "We have no test on magnets or on bands as narrow as its electrons' and holes', whose masses depend strongly on the functional, and whose real carriers often hop as small polarons."}, "notes": ["A carrier's mass is the harmonic mean over directions.", "The distance to the next band is the least at one k-point, among the states within 0.1 eV of the edge.", "A density-of-states mass is that of one band with both spins which would hold as many carriers.", "The moments are held in their order, which a real crystal may have lost at 300 K. Another order, even of nearly the same energy, can halve or double a heavy mass.", "Values are capped at 50 mₑ. A heavier mass is only rough, and the interpolation's noise can make it far too light.", "Coordinates of k are in the reciprocal axes of the conventional cell.", "The remaining notes are on the crystal's structure and ground state.", "r²SCAN can choose the wrong magnetic order, or give one to a crystal that really has none."], "caution": "Some of these results are doubtful; see the notes after them.", "structure": {"cell": {"a": 6.425, "c": 8.615}, "sites": [["Cs", "4d", 0, 0.5, 0.25], ["Cu", "2a", 0, 0, 0], ["F", "4e", 0, 0, 0.2038], ["F", "8h", 0.2047, 0.2047, 0]], "relaxed_in": "r²SCAN", "starting_structure": "a measured one from the Crystallography Open Database"}, "values": {"electron_mass_mₑ": 7.9, "electron_masses_by_direction_mₑ": {"in the ab plane": 8.7, "along c": 6.7}, "electron_density_of_states_mass_mₑ": 3.7, "effective_density_of_conduction_states_at_300_K_per_cm3": 1.8e+20, "conduction_bottom_at": "zone-boundary point k = (0, 0, 1)", "distance_to_the_next_conduction_band_of_its_spin_eV": "over 5", "distance_to_the_conduction_bottom_of_the_other_spin_eV": 0.54, "hole_mass_mₑ": 22, "hole_masses_by_direction_mₑ": {"in the ab plane": 15, "along c": "over 50"}, "hole_density_of_states_mass_mₑ": 13, "effective_density_of_valence_states_at_300_K_per_cm3": 1.2e+21, "valence_top_at": "zone-boundary point k = (0, 0, 1)", "distance_to_the_next_valence_band_of_its_spin_eV": 0.81, "distance_to_the_valence_top_of_the_other_spin_eV": 0.75}, "ground_state": {"method": "r²SCAN", "program": "dft", "energy_above_hull_meV_per_atom": 0, "magnetic_order": "ferromagnetic", "kind_of_order_is_decided_in_this_method": false}, "notes_on_the_results": {"notes": ["Electrons, whose edge lies at the zone-boundary point k = (0, 0, 1): 8.66 mₑ in the ab plane and 6.72 along c, with a harmonic mean of 7.90. Their density-of-states mass, that of one band with both spins which would hold as many carriers as all their valleys do, is 3.66 mₑ. At the edge's own wavevector, the next band of its spin lies 8.70 eV higher. Among the states within 0.1 eV of the edge, that vertical distance falls to about 7.88 eV. The other spin's edge lies about 0.54 eV higher.", "Holes, whose edge lies at the zone-boundary point k = (0, 0, 1): 14.9 mₑ in the ab plane and 2200 along c, with a harmonic mean of 22.3. Their density-of-states mass, that of one band with both spins which would hold as many carriers as all their valleys do, is 12.8 mₑ. At the edge's own wavevector, the next band of its spin lies 0.91 eV lower. Among the states within 0.1 eV of the edge, that vertical distance falls to about 0.81 eV. The other spin's edge lies about 0.75 eV lower.", "The gap of these bands, 0.31 eV, is well under HSE06's, 1.98, but HSE06 can overstate the gaps of such compounds, so either may be the nearer.", "The real crystal may be a metal, without these band edges.", "The remaining notes are on the crystal's structure and ground state.", "The crystal's relaxation began in space group Fm-3m with 9 atoms in the primitive cell, and didn't keep that symmetry.", "Learned potentials relaxed some other structures of this formula and put them higher, and DFT didn't calculate them, so one may still be lower.", "The magnetic order is undecided, since the lowest states are too close to rank with confidence.", "Without a U, the gap in r²SCAN of a compound with moments on an open d shell can be several times too narrow."]}, "run_times": {"this_property": ["r²SCAN single point with band energies (9 atoms, 192 k-points, bands at 40 k-points, spin-polarised): 17 s on 4 vCPUs (AMD EPYC).", "r²SCAN single point with band energies, 3 runs (9 atoms, 192 k-points, spin-polarised): from 7 s (bands at 49 k-points) to 19 s (bands at 320 k-points) on 16 vCPUs (AMD EPYC), summing to 44 s.", "BoltzTraP2, band interpolation and Boltzmann transport (9 atoms, 2 bands, 57 irreducible k-points): 3 s on 4 vCPUs (AMD EPYC).", "Together these used 13 vCPU-minutes."]}}